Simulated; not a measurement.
{"formula": "C12H7CeN2O7", "space_group": "Cc", "property": "relaxed structure and formation energy", "method": {"name": "r²SCAN+rVV10", "program": "dft", "known_error": "On molecular and organic crystals with hydrogen in our tests, none with a Hubbard U, it put 14 formation energies 0.1 eV per atom below their measured enthalpies, and made volumes 5% too small, on average. Its competing phases and elements may have used any of our builds. Put on one zero, their energies agreed within 0.13 meV per atom in nine of ten, but about one magnetic run in fifty ended in another state."}, "notes": ["The hull is built from a list of measured and predicted phases of these elements, in the same method. Most of those were relaxed by a learned potential and then loosely by DFT, which in a few left the potential's cell as it was.", "The formation energy leaves out zero-point energy, which matters with so much hydrogen.", "An organic compound can lie far above the hull and still keep, since its bonds change only over high barriers.", "The groups are judged by their atoms' distances, and leave out bonds to metals.", "A label such as C1 counts that element's sites, in the structure's order.", "The formation energy is relative to fcc Ce, graphite, O₂ molecules, N₂ molecules and H₂ molecules.", "Our list of phases has no other structure of this formula, so none was compared.", "r²SCAN leaves the 4f electron of trivalent Ce at the Fermi level, which can make an insulator a metal. A partly filled 4f shell has several states in r²SCAN, and a calculation can end in one that is up to 0.1 eV per atom above the lowest.", "Beside the open 4f shell of trivalent Ce, Eu or Yb, the gap in r²SCAN+rVV10 usually opens at the 4f levels, and was 4 to 8 times too narrow in our tests on five oxides.", "r²SCAN+rVV10 can choose the wrong magnetic order, or give one to a crystal that really has none.", "The moment on Ce is the spin alone, without the orbital moment, which opposes the spin and is usually larger."], "caution": "Some of these results are doubtful; see the notes after them.", "values": {"formation_energy_eV_per_atom": -0.736, "energy_above_hull_meV_per_atom": 184, "cohesive_energy_eV_per_atom": 5.66, "band_gap_eV": 0.15, "gap_is_direct": true, "least_direct_gap_eV": 0.15, "density_g_per_cm3": 2.46, "volume_Å3_per_atom": 10.03, "magnetic_order": "ferromagnetic", "kind_of_order_is_decided_in_this_method": false, "net_moment_μB_per_formula_unit": 1.0, "covalent_groups_of_non_metals_per_formula_unit": {"C12H5N2O6": 1, "H2O": 1}, "dimensions_of_bonding": 3, "is_polar": true, "nearest_neighbours_Å": {"O–H": 0.97, "C–H": 1.08, "C–O": 1.26, "C–N": 1.34, "Ce–O": 2.41}, "neighbours": {"Ce": "6 O at 2.41 to 2.60 Å and 2 N at 2.64 and 2.66 Å", "C1 and C2": "2 O at 1.26 to 1.27 Å (124° apart) and 1 C at 1.49 Å", "C3, C5, C6 and C7": "1 N at 1.34 to 1.35 Å and 2 C at 1.39 to 1.49 Å", "C4, C8, C9 and C12": "1 H at 1.08 Å and 2 C at 1.37 to 1.41 Å (C–C–C 118 to 120°)", "C10 and C11": "1 O at 1.31 to 1.33 Å and 2 C at 1.40 to 1.43 Å", "O1, O2, O6 and O7": "1 C at 1.26 to 1.27 Å and 1 Ce at 2.41 to 2.49 Å", "O3": "1 H at 1.04 Å and 1 C at 1.33 Å", "O4": "1 C at 1.31 Å, 1 H at 1.41 Å and 1 Ce at 2.42 Å", "O5": "2 H at 0.97 and 0.98 Å (107° apart) and 1 Ce at 2.60 Å", "N1 and N2": "2 C at 1.34 to 1.35 Å (121° apart) and 1 Ce at 2.64 to 2.66 Å", "H1, H2, H3 and H5": "1 C at 1.08 Å", "H4": "2 O at 1.04 and 1.41 Å (168° apart)", "H6 and H7": "1 O at 0.97 to 0.98 Å, facing 1 O at 1.88 to 1.91 Å (O–H···O 160 to 162°)"}, "lowest_mixture_of_other_formulas": [{"formula": "C", "share_of_atoms": 0.341}, {"formula": "NH4HCO3", "space_group": "Pccn", "share_of_atoms": 0.259, "formation_energy_eV_per_atom": -0.965, "structure_is_from": "the Materials Project"}, {"formula": "Ce(CO3)(OH)", "space_group": "P2_12_12_1", "share_of_atoms": 0.241, "formation_energy_eV_per_atom": -2.346, "structure_is_by_analogy": true}, {"formula": "NH4CH2O2N", "space_group": "Ibam", "share_of_atoms": 0.142, "formation_energy_eV_per_atom": -0.731, "structure_is_from": "the Materials Project"}, {"formula": "N2", "space_group": "P4_2/mnm", "share_of_atoms": 0.017, "formation_energy_eV_per_atom": -0.047, "structure_is_from": "the Materials Project"}], "energy_above_that_mixture_meV_per_atom": 184}, "structure": {"cell": {"a": 17.427, "b": 10.584, "c": 6.764, "beta": 111.08}, "sites": [["Ce", "4a", 0.0011, 0.2486, -0.0044], ["C", "4a", 0.0086, 0.4443, 0.4053], ["C", "4a", 0.0746, 0.0005, 0.7884], ["C", "4a", 0.0903, 0.4569, 0.5786], ["C", "4a", 0.137, 0.3513, 0.6699], ["C", "4a", 0.1527, 0.0727, 0.3417], ["C", "4a", 0.193, 0.4036, 0.2754], ["C", "4a", 0.2119, 0.2688, 0.3305], ["C", "4a", 0.2146, 0.3696, 0.8168], ["C", "4a", 0.2291, 0.0174, 0.4475], ["C", "4a", 0.2449, 0.4921, 0.8707], ["C", "4a", 0.2926, 0.2169, 0.4259], ["C", "4a", 0.2989, 0.089, 0.487], ["O", "4a", 0.0074, 0.0545, 0.187], ["O", "4a", 0.0801, 0.1138, 0.8496], ["O", "4a", 0.3198, 0.4972, 0.5167], ["O", "4a", 0.3588, 0.2841, 0.4539], ["O", "4a", 0.4149, 0.2798, 0.095], ["O", "4a", 0.4659, 0.9573, 0.844], ["O", "4a", 0.4874, 0.1637, 0.8237], ["N", "4a", 0.1169, 0.4252, 0.1338], ["N", "4a", 0.1455, 0.1943, 0.2853], ["H", "4a", 0.1122, 0.2578, 0.6233], ["H", "4a", 0.2323, 0.0806, 0.9953], ["H", "4a", 0.2543, 0.2914, 0.8939], ["H", "4a", 0.3429, 0.4086, 0.5035], ["H", "4a", 0.3593, 0.0487, 0.5665], ["H", "4a", 0.3925, 0.3649, 0.0614], ["H", "4a", 0.4386, 0.2574, -0.0108]], "relaxed_in": "r²SCAN+rVV10", "before_relaxation": {"source": "a measured one from the Crystallography Open Database", "space_group": "Cc", "cell": {"a": 17.604, "b": 10.624, "c": 6.996, "beta": 111.66}, "sites": [["Ce", "4a", 0, 0.2466, 0], ["C", "4a", 0.0092, 0.4477, 0.4009], ["C", "4a", 0.0749, 0.0018, 0.7953], ["C", "4a", 0.0912, 0.4598, 0.5742], ["C", "4a", 0.1368, 0.3542, 0.6659], ["C", "4a", 0.1532, 0.0717, 0.3459], ["C", "4a", 0.1924, 0.4019, 0.274], ["C", "4a", 0.2121, 0.2672, 0.3308], ["C", "4a", 0.2134, 0.3725, 0.8149], ["C", "4a", 0.2288, 0.0177, 0.4493], ["C", "4a", 0.2434, 0.4938, 0.8688], ["C", "4a", 0.2917, 0.2142, 0.4251], ["C", "4a", 0.2975, 0.0892, 0.4852], ["O", "4a", 0.0084, 0.0521, 0.1925], ["O", "4a", 0.0807, 0.1129, 0.8609], ["O", "4a", 0.3174, 0.4965, 0.5178], ["O", "4a", 0.3583, 0.2841, 0.4536], ["O", "4a", 0.4173, 0.2822, 0.1042], ["O", "4a", 0.4662, 0.9546, 0.8453], ["O", "4a", 0.4891, 0.1589, 0.8176], ["N", "4a", 0.1173, 0.4221, 0.1295], ["N", "4a", 0.1452, 0.1926, 0.2871], ["H", "4a", 0.1163, 0.2736, 0.6279], ["H", "4a", 0.2329, 0.0655, 0.9936], ["H", "4a", 0.2451, 0.3036, 0.8793], ["H", "4a", 0.3349, 0.4248, 0.5189], ["H", "4a", 0.3488, 0.0533, 0.5508], ["H", "4a", 0.402, 0.3483, 0.0987], ["H", "4a", 0.4373, 0.2587, 0.0186]]}}, "measured": ["Measured at an unlisted temperature: a = 17.604 Å, b = 10.624 Å, c = 6.996 Å and β = 111.66° (Ji et al., RSC Adv., 2014; COD 7218957). The relaxed volume is 4.3% smaller. In the measured cell, the relaxed fractional coordinates put every atom but H within 0.09 Å of its measured place, and every H within 0.31 Å. A measured place of H is often rough, above all where it was found with X-rays, which hardly see H and put it too near the atom that it is bonded to."], "notes_on_the_results": {"notes": ["DFT reaches this structure both by itself and after a learned potential has taken the relaxation's first steps. No distortion of lower symmetry was looked for, except any that an order of spins or orbitals brings, so the crystal may be unstable against one.", "Another state ties with parallel spins, which are shown by convention.", "The magnetic order is undecided, since the lowest states are too close to rank with confidence.", "The magnetic order is in doubt, since the runs that ranked the orders may have filled the orbitals differently.", "The band gap is direct, at the zone-boundary point k = (0.5, 0.5, 0). Both edges of the gap belong to the majority spin. Here k is in the reciprocal axes of the conventional cell.", "The electrons can settle in several states here, whose bands differ. The runs for the bands were checked against the state that gives the energy, by their energy and their gap on its k-mesh.", "A further start on the same structure and k-points, with the DFT code's light search for a lower state, ended at the same energy. That search tries few states, and is no full test of this one's stability, so there may be a lower one, with other bands."]}, "run_times": {"relaxation_and_ground_state": ["The learned potential PET-MAD, first guess at the structure, which DFT may not use (58 atoms): 40 s on 4 vCPUs (AMD EPYC).", "r²SCAN+rVV10 single point, 10 runs: from 17 s (58 atoms, 24 k-points, light settings) to 4.1 min (116 atoms, 40 k-points, spin-polarised) on 16 vCPUs (AMD EPYC), summing to 15 min.", "r²SCAN+rVV10 relaxation, 2 runs (58 atoms, spin-polarised, 11 steps): 17 min (32 k-points) and 22 min (24 k-points) on 16 vCPUs (AMD EPYC).", "r²SCAN+rVV10 relaxation, 3 runs (spin-polarised): from 6.3 min (58 atoms, 72 k-points, 2 steps) to 2.5 h (116 atoms, 24 k-points, 11 steps) on 32 vCPUs (AMD EPYC), summing to 2.8 h.", "r²SCAN+rVV10 single point, 6 runs (spin-polarised): from 5.3 min (58 atoms, 72 k-points) to 3.1 h (116 atoms, 40 k-points) on 32 vCPUs, summing to 4.3 h.", "r²SCAN+rVV10 single point, 8 runs (spin-polarised): from 66 s (58 atoms, 24 k-points, light settings) to 14 min (58 atoms, 72 k-points) on 16 vCPUs (AMD EPYC), summing to 49 min.", "r²SCAN+rVV10 relaxation, with its SCF unconverged (58 atoms, 72 k-points, spin-polarised): 12 min on 16 vCPUs (AMD EPYC).", "r²SCAN+rVV10 relaxation, 2 runs (spin-polarised): 2.8 min (116 atoms, 24 k-points, 2 steps) and 3.1 min (58 atoms, 36 k-points, 7 steps) on 16 vCPUs (AMD EPYC).", "r²SCAN+rVV10 single point with band energies, 4 runs (58 atoms, 72 k-points, spin-polarised): from 8.8 min to 45 min (both of those: bands at 98 k-points) on 16 vCPUs, summing to 82 min.", "r²SCAN+rVV10 single point with a light search for a lower state (58 atoms, 72 k-points, spin-polarised): 8.8 min on 16 vCPUs (Intel Xeon).", "Together these used 284 vCPU-hours."]}}